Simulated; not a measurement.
{"formula": "BaEuH2Br2", "space_group": "P4mm", "property": "band gap", "method": {"name": "HSE06, without phonons or spin–orbit coupling", "program": "our DFT code", "known_error": "In our tests on three rock-salt chalcogenides of divalent europium, HSE06's gap was 1 to 1.5 eV narrower than the measured one, and we have no test on its other compounds."}, "notes": ["Whether the gap is direct is judged in the zone of the magnetic cell, which is twice as large as the crystal's primitive cell and folds its bands.", "With divalent europium this gap depends on the code: VASP's is usually about 0.3 eV narrower than our DFT code's.", "HSE06 with spin–orbit coupling isn't set up here for magnets.", "The remaining notes are on the crystal's structure and ground state.", "r²SCAN can make the volume of a compound of divalent Eu 5% too small.", "r²SCAN puts europium's filled 4f states too high, so the real gap may be much wider than r²SCAN's.", "r²SCAN can choose the wrong magnetic order, or give one to a crystal that really has none."], "caution": "The crystal's structure or ground state is in some doubt; see the notes after the results.", "values": {"band_gap_eV": 2.84, "gap_type": "indirect", "least_direct_gap_eV": 2.88, "band_gap_with_spin_orbit_eV": null}, "structure": {"cell": {"a": 4.352, "c": 7.342}, "sites": [["Ba", "1a", 0, 0, 0], ["Eu", "1b", 0.5, 0.5, 0.3827], ["H", "2c", 0.5, 0, 0.2039], ["Br", "1a", 0, 0, 0.5275], ["Br", "1b", 0.5, 0.5, 0.8314]], "relaxed_in": "r²SCAN", "starting_structure": "a calculated one from the Open Quantum Materials Database"}, "ground_state": {"method": "r²SCAN", "program": "our DFT code", "energy_above_hull_meV_per_atom": 23, "band_gap_eV": 0.9, "magnetic_order": "antiferromagnetic", "kind_of_order_is_decided_in_this_method": false}, "notes_on_the_results": {"notes": ["The remaining notes are on the crystal's structure and ground state.", "The magnetic order is undecided, since the lowest states are too close to rank with confidence.", "The gap depends on the order: in r²SCAN and on the same k-points, another state, with a net moment of 7.0 μB per formula unit, has a gap that is 0.08 eV narrower."]}, "run_times": {"this_property": ["Our DFT code, HSE06 single point (12 atoms, 32 k-points, spin-polarised): 22 s on 16 vCPUs (Intel Xeon)."]}}